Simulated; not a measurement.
{"title": "Selective deposition: binding and first reactions of Ru(dmpd)₂ [bis(2,4-dimethylpentadienyl)ruthenium] on β-Si₃N₄(0001) with 6.0 OH and 6.0 NH per nm²", "notation": "A star marks what is bound to the surface. dmpd is 2,4-dimethylpentadienyl.", "series": [{"series": "Selective deposition: Ru(dmpd)₂ [bis(2,4-dimethylpentadienyl)ruthenium] on each surface", "what_changes": "the surface"}, {"series": "Selective deposition: each precursor on β-Si₃N₄(0001) with 6.0 OH and 6.0 NH per nm²", "what_changes": "the precursor"}], "method": {"slab": "The slab was cut from the bulk crystal, with five atomic planes. Its lowest layers are held at the bulk's places, and their cut bonds are capped with H. Its top was annealed with the learned potential PET-MAD-S 1.6, and r²SCAN+rVV10 then chose among several forms. For this record DFT relaxed all but the 60 held atoms of the slab's 150 (Si₄₅N₆₀H₃₆O₉), in a periodic cell of 13.16 by 13.16 Å at 120° (1.50 nm²) that is 30 Å high.", "dft": "Plane-wave PAW DFT, with a cutoff of 540 eV (around which the plane waves fade out), the Γ point alone, Gaussian smearing of 0.01 eV and a dipole correction. Each gas is one molecule in a box, at the same cutoff. Structures were converged on r²SCAN+rVV10's own forces, to 0.03 eV/Å unless a doubt says otherwise, by our optimiser, in which a learned potential only chooses the next point. Each energy is then a single point with a search for lower electronic states, magnetic ones included. The values in HSE06-D3(BJ), optB88-vdW, rev-vdW-DF2 and ωB97M-V are such single points on r²SCAN+rVV10's structures, and not those methods' own minima or saddles.", "search_for_poses": "Poses of the whole molecule were proposed by the learned potential PET-MAD-S 1.6.0 and another learned potential, from 240 starts and by brief heating. DFT relaxed 6 of the lowest. The bound state is the lowest that stayed whole, of those and of the reactions' own starts, and a lower one may exist.", "search_for_reactions": "The sorts of reaction were chosen by rule, from the molecule's groups and the face's sites. Each was searched with the potential PET-MAD (PET-MAD-S 1.6, learned from r²SCAN without spin), with D3(BJ) added, from many docked starts at a few sites of each kind and from the lowest poses, by climbing from half-made bonds and by driving them. A second search with a learned potential proposed further paths. DFT followed the likeliest paths of the likeliest sorts, going by their tops and by how firmly their products are held. A product is its own path's, and a lower one may lie at another site. A saddle has a negative curvature in DFT, and was followed down on both sides. No barrier was searched for between the gas, the bound state and a path's own start. A lower path, or another reaction altogether, may exist.", "warnings": "The optimiser's points go through the program's interface for dynamics, which can warn of a trajectory's energy whenever the search jumps to an unrelated structure. A real change of electronic state at a given structure shows against its single point, and is then listed as a doubt.", "states": "All of these are r²SCAN+rVV10's, unless a key names another method. An atom's number is its place in the cell, and a bonded neighbour is any atom within about 1.3 times the sum of the covalent radii, which at a saddle can be a mere contact. Energies count from the surface before the step, with any arriving gas far away. An imaginary wavenumber is from DFT's curvature along a direction that the optimiser's model gave, so its size is a lower limit. A slab's gap and edges are those of the whole thin slab at its k-points, surface states and underside included, so they aren't the material's own. Where a molecule has no bound empty level, its LUMO is a state of its box. The dipole is the whole cell's, and is positive where its positive end is on top. Lists of vibrations hold the other atoms still, and so can give a smaller imaginary one. Positions are those of the molecule and the atoms that hold it, with the vacuum along +z."}, "known_errors": ["This method's transition states missed our check against measurements: r²SCAN+rVV10 put 18 of 19, mostly of small molecules on silicon and metals, lower against the gas than experiments do, and was off by 0.38 eV on average (76% of their mean size, or 3.7 decades in a rate at 250 °C), and rev-vdW-DF2 by 0.30 eV (59%). A second check judged r²SCAN+rVV10's mean errors by pass marks that we fixed beforehand. Its measurements are mostly of small molecules, and its desorptions mostly of weakly bound ones, near 200 K. The 55 free-energy barriers to desorption from metals were 22% off, mostly too high, which passes, but is no better than guessing one value for all (rev-vdW-DF2 was 30% off, mostly too low, and misses). Without Au and Ag r²SCAN+rVV10's error is 32%, which would miss. The 31 on bare oxides and graphite were 18% off, which passes (rev-vdW-DF2 was 29% off, and misses). The 20 prefactors of desorption were 1.5 decades off, mostly too high, which only just passes, but is no better than guessing one value for all. The 16 free-energy barriers to a first reaction on metals were 26% off, mostly too low, which misses (rev-vdW-DF2 was 26% off, mostly too low, and misses). The 14 free-energy barriers to a layer's decomposition on metals were 51% off, mostly too high, which misses, and is no better than guessing one value for all (rev-vdW-DF2 was 50% off, and misses). The worst was four times too high, in a perfect layer that left its fragments no free site, and 3 more layers gave no value. The 10 chances that a precursor reacts at a collision were 4.2 decades off, too high in 8, which misses, and is no better than guessing one value for all (rev-vdW-DF2 was 4.0 decades off, too high in 8, and misses). About half of those references are our estimates from the dose that saturates a face, whereas the calculation is for its best site. The 12 chances that H₂ or CH₄ reacts at a collision with a metal were 1.6 decades off, too high in 12, which passes (rev-vdW-DF2 was 1.0 decades off, too high in 10, and passes). The 43 full layers' densities were 27% off, which misses. On metals the outcome was right for 42 of 43 molecules that react on heating, and 18 of 27 that leave whole, which misses. Another 5 of its slowest cases hadn't ended. No rate was checked for a precursor of Mo, Ru or Hf, on a native oxide, or for any precursor on a layer.", "In r²SCAN+rVV10, 39 bound states moved by 0.02 eV on average (1% of the binding), and by 0.2 eV at most. The tops of 34 fastest reactions moved by 0.11 eV (11% of the barrier): four were lower by 0.1 to 0.5 eV, and three were higher, the worst by 0.8 and 1.2 eV. Once a slower reaction's top fell by 0.5 eV, which made it the fastest. Both searches share their potentials and their rules for sites, so they can miss the same path.", "Outside the rates, energies are electronic ones, extrapolated to no smearing, with no zero-point, thermal or entropy terms and no spin–orbit coupling. They hold for this slab and coverage, and the slab's size wasn't varied for this case.", "The face is one ideal slab, without steps, defects or impurities other than any that its description names, and it carries one such molecule in each cell.", "These are calculated steps on ideal slabs, and no forecast of whether or where a film grows, even where the methods agree. A rule that we built on such steps called 22 of 50 published cases of selective deposition rightly (44%), where always saying “no selectivity” gets 25.", "The hydroxylated Si₃N₄ slab isn't in its lowest form. The values here count from the slab as it was prepared, unless they say otherwise."], "binding": {"value": {"quantity": "adsorption energy, which is negative where it binds. With its sign turned it's the barrier to desorption, if none lies in the way of adsorption", "eV": {"r²SCAN+rVV10": -0.9, "HSE06-D3(BJ)": -0.95, "optB88-vdW": -1.03, "rev-vdW-DF2": -0.77, "ωB97M-V": -1.0}, "agreement": "The slab's 5 methods with dispersion agree on the sign, and span 0.26 eV, or 29% of r²SCAN+rVV10's value."}, "relaxed_poses_above_the_lowest_in_r²SCAN+rVV10_eV": "0.00, 0.00, 0.02, 0.02, 0.02, 0.10. These are the relaxations' own energies, before any search for a lower magnetic state.", "shortest_distances_Å": {"its Ru to the face's H": 2.65}, "states": {"the surface alone": {"bonded_neighbours_Å": {"H136": "O133 0.97"}, "bader_charges_e": {"H136": 0.61}, "gap_eV": {"r²SCAN+rVV10": 4.69, "HSE06-D3(BJ)": 5.07}, "band_edges_from_the_vacuum_eV": {"r²SCAN+rVV10": {"highest_filled": -6.61, "lowest_empty": -1.92}, "HSE06-D3(BJ)": {"highest_filled": -7.25, "lowest_empty": -2.17}}, "dipole_e_Å": -1.2}, "the free molecule": {"bonded_neighbours_Å": {"Ru151": "10 C at 2.17 to 2.22", "C158": "H168 1.08, H169 1.09, C156 1.43, Ru151 2.17"}, "bader_charges_e": {"Ru151": 0.81, "C158": -0.12}, "homo_lumo_gap_eV": {"r²SCAN+rVV10": 3.61, "HSE06-D3(BJ)": 4.72}}, "the bound molecule": {"bonded_neighbours_Å": {"H136": "O133 0.98", "Ru151": "10 C at 2.17 to 2.23", "C158": "H168 1.08, H169 1.09, C156 1.44, Ru151 2.19"}, "bader_charges_e": {"H136": 0.62, "Ru151": 0.78, "C158": -0.18, "sum over the atoms from the gas": 0.06}, "gap_eV": {"r²SCAN+rVV10": 3.73, "HSE06-D3(BJ)": 4.37}, "dipole_e_Å": -0.3}}, "vibrations": {"method": "r²SCAN+rVV10, harmonic, with imaginary wavenumbers written as negative", "moving_atoms": "C14H22Ru", "zero_point_energy_less_the_reactants_eV": 0.04, "wavenumbers_per_cm": [3217, 3203, 3195, 3188, 3118, 3118, 3116, 3114, 3113, 3111, 3108, 3101, 3088, 3080, 3080, 3077, 3076, 3075, 3017, 3011, 3010, 3009, 1532, 1523, 1521, 1514, 1494, 1490, 1489, 1487, 1480, 1478, 1476, 1475, 1464, 1460, 1413, 1407, 1394, 1392, 1390, 1389, 1381, 1374, 1304, 1303, 1205, 1205, 1093, 1083, 1049, 1046, 1043, 1041, 1039, 1033, 1014, 1008, 1007, 998, 986, 953, 933, 929, 924, 919, 888, 880, 877, 873, 830, 818, 788, 768, 615, 610, 575, 568, 538, 526, 459, 451, 442, 440, 417, 414, 409, 390, 364, 328, 325, 296, 249, 243, 243, 237, 215, 202, 192, 184, 168, 158, 138, 117, 77, 67, 50, 37, 30, 20, 18]}, "positions_Å": "O133 2.06 1.31 14.26; H136 2.32 1.67 15.14; Ru151 3.49 1.53 17.51; C152 5.19 2.81 16.97; C153 4.93 2.95 18.35; C154 5.99 2.61 19.37; C155 3.64 3.32 18.84; C156 2.45 3.39 18.07; C157 1.15 3.53 18.81; C158 2.43 3.25 16.64; H159 6.14 2.34 16.71; H160 4.87 3.56 16.26; H161 6.69 1.87 18.97; H162 6.57 3.51 19.60; H163 5.57 2.23 20.30; H164 3.52 3.35 19.92; H165 0.36 2.95 18.33; H166 0.83 4.57 18.78; H167 1.22 3.23 19.86; H168 3.07 3.86 16.03; H169 1.43 3.17 16.24; C170 3.91 -0.02 16.06; C171 4.63 -0.34 17.26; C172 6.12 -0.53 17.22; C173 3.98 -0.40 18.52; C174 2.63 -0.01 18.79; C175 2.23 0.17 20.23; C176 1.71 0.28 17.74; H177 4.56 0.18 15.21; H178 3.03 -0.59 15.80; H179 6.58 0.12 16.47; H180 6.34 -1.56 16.93; H181 6.60 -0.35 18.18; H182 4.62 -0.54 19.39; H183 1.44 0.91 20.32; H184 3.07 0.47 20.86; H185 1.83 -0.77 20.62; H186 1.60 -0.38 16.89; H187 0.78 0.73 18.06"}, "reactions": [{"sort": "exchange of its dmpd with the face's O–H", "equation": "O–H* + Ru(dmpd)₂ → O–Ru(dmpd)* + Hdmpd", "reacting_bonds": {"where_the_path's_search_began": "at an OH bonded to one Si, with that group's own hydrogen", "bonds_to_form": ["H142–C170", "Ru151–O139"], "bonds_to_break": ["O139–H142"], "bonds_free_to_break_or_stay": ["Ru151–C170", "Ru151–C171", "Ru151–C173", "Ru151–C174", "Ru151–C176"]}, "outcome": "Two saddles were found on the path. The product has a lower form, which a learned potential found and DFT relaxed, and the way to it wasn't calculated.", "doubts": ["Some of these results are doubtful; see the notes after them."], "values": [{"quantity": "barrier, from the bound molecule to the highest saddle", "eV": {"r²SCAN+rVV10": 1.03, "HSE06-D3(BJ)": 1.15, "optB88-vdW": 0.9, "rev-vdW-DF2": 0.98, "ωB97M-V": 1.16}, "agreement": "The slab's 5 methods with dispersion span 0.26 eV, or 25% of r²SCAN+rVV10's value."}, {"quantity": "energy of the highest saddle, from the reactants apart", "eV": {"r²SCAN+rVV10": 0.13, "HSE06-D3(BJ)": 0.19, "optB88-vdW": -0.13, "rev-vdW-DF2": 0.21, "ωB97M-V": 0.16}, "agreement": "The slab's 5 methods with dispersion disagree on the sign, and span 0.34 eV, or 262% of r²SCAN+rVV10's value."}, {"quantity": "reaction energy with all the products on the surface, from the reactants apart", "eV": {"r²SCAN+rVV10": -0.39, "HSE06-D3(BJ)": -0.28, "optB88-vdW": -0.59, "rev-vdW-DF2": -0.21, "ωB97M-V": -0.4}, "agreement": "The slab's 5 methods with dispersion agree on the sign, and span 0.38 eV, or 97% of r²SCAN+rVV10's value."}, {"quantity": "reaction energy with the by-product in the gas, from the reactants apart", "eV": {"r²SCAN+rVV10": 1.01, "HSE06-D3(BJ)": 0.84, "optB88-vdW": 0.77, "rev-vdW-DF2": 1.01, "ωB97M-V": 0.92}, "agreement": "The slab's 5 methods with dispersion agree on the sign, and span 0.24 eV, or 24% of r²SCAN+rVV10's value."}, {"quantity": "the same, with the product in its settled form", "eV": {"r²SCAN+rVV10": 0.82, "HSE06-D3(BJ)": 0.71, "optB88-vdW": 0.61, "rev-vdW-DF2": 0.87, "ωB97M-V": 0.71}, "agreement": "The slab's 5 methods with dispersion agree on the sign, and span 0.26 eV, or 32% of r²SCAN+rVV10's value."}, {"quantity": "desorption energy of the by-product, which includes the surface's relaxation afterwards, with no barrier searched for", "eV": {"r²SCAN+rVV10": 1.4, "HSE06-D3(BJ)": 1.12, "optB88-vdW": 1.36, "rev-vdW-DF2": 1.22, "ωB97M-V": 1.32}, "agreement": "The slab's 5 methods with dispersion agree on the sign, and span 0.28 eV, or 20% of r²SCAN+rVV10's value."}], "states": [{"state": "the path's start", "is": "a minimum", "energy_eV": -0.9, "lengths_Å": {"H142–C170": 2.19, "Ru151–O139": 3.56, "O139–H142": 0.98, "Ru151–C170": 2.2, "Ru151–C171": 2.2, "Ru151–C173": 2.23, "Ru151–C174": 2.19, "Ru151–C176": 2.2}, "bonded_neighbours_Å": {"O139": "H142 0.98, Si88 1.62", "H142": "O139 0.98", "Ru151": "10 C at 2.17 to 2.23", "C170": "H178 1.08, H177 1.09, C171 1.44, Ru151 2.20", "C171": "C173 1.42, C170 1.44, C172 1.50, Ru151 2.20", "C173": "H182 1.09, C171 1.42, C174 1.43, Ru151 2.23", "C174": "C176 1.42, C173 1.43, C175 1.50, Ru151 2.19", "C176": "H186 1.08, H187 1.09, C174 1.42, Ru151 2.20"}, "bader_charges_e": {"O139": -1.5, "H142": 0.62, "Ru151": 0.78, "C170": -0.18, "C171": -0.08, "C173": -0.1, "C174": -0.07, "C176": -0.14, "sum over the atoms from the gas": 0.06}, "gap_eV": {"r²SCAN+rVV10": 3.74, "HSE06-D3(BJ)": 4.38}, "dipole_e_Å": -0.3}, {"state": "saddle 1", "is": "a saddle", "energy_eV": -0.09, "lengths_Å": {"H142–C170": 1.31, "Ru151–O139": 3.25, "O139–H142": 1.54, "Ru151–C170": 2.28, "Ru151–C171": 2.18, "Ru151–C173": 2.24, "Ru151–C174": 2.2, "Ru151–C176": 2.2}, "angles_deg": {"O139–H142–C170": 140, "Ru151–C170–H142": 60, "H142–O139–Ru151": 26, "C170–Ru151–O139": 55, "C171–Ru151–O139": 92, "C173–Ru151–O139": 122, "C174–Ru151–O139": 122, "C176–Ru151–O139": 89}, "imaginary_wavenumber_per_cm": 578, "bonded_neighbours_Å": {"O139": "Si88 1.59", "H142": "C170 1.31, Ru151 1.98", "Ru151": "H142 1.98, 10 C at 2.16 to 2.28", "C170": "H178 1.09, H177 1.09, H142 1.31, C171 1.47, Ru151 2.28", "C171": "C173 1.41, C170 1.47, C172 1.50, Ru151 2.18", "C173": "H182 1.09, C171 1.41, C174 1.43, Ru151 2.24", "C174": "C176 1.41, C173 1.43, C175 1.50, Ru151 2.20", "C176": "H186 1.08, H187 1.09, C174 1.41, Ru151 2.20"}, "bader_charges_e": {"O139": -1.54, "H142": 0.28, "Ru151": 0.83, "C170": -0.18, "C171": -0.09, "C173": -0.09, "C174": -0.07, "C176": -0.14}, "gap_eV": {"r²SCAN+rVV10": 3.38, "HSE06-D3(BJ)": 4.42}, "dipole_e_Å": 0.46}, {"state": "intermediate 1", "is": "a minimum", "energy_eV": -0.12, "lengths_Å": {"H142–C170": 1.21, "Ru151–O139": 3.4, "O139–H142": 1.9, "Ru151–C170": 2.32, "Ru151–C171": 2.18, "Ru151–C173": 2.24, "Ru151–C174": 2.21, "Ru151–C176": 2.21}, "other_bonds_since_the_reactants": "H142–Ru151 formed"}, {"state": "saddle 2", "is": "a saddle", "energy_eV": 0.13, "lengths_Å": {"H142–C170": 1.11, "Ru151–O139": 2.95, "O139–H142": 2.09, "Ru151–C170": 2.79, "Ru151–C171": 2.26, "Ru151–C173": 2.21, "Ru151–C174": 2.2, "Ru151–C176": 2.18}, "angles_deg": {"O139–H142–C170": 168, "Ru151–C170–H142": 62, "H142–O139–Ru151": 55, "C170–Ru151–O139": 67, "C171–Ru151–O139": 96, "C173–Ru151–O139": 128, "C174–Ru151–O139": 127, "C176–Ru151–O139": 93}, "imaginary_wavenumber_per_cm": 79, "bonded_neighbours_Å": {"O139": "Si88 1.58", "H142": "C170 1.11", "Ru151": "9 C at 2.15 to 2.26", "C170": "H177 1.09, H178 1.09, H142 1.11, C171 1.50", "C171": "C173 1.40, C172 1.50, C170 1.50, Ru151 2.26", "C173": "H182 1.09, C171 1.40, C174 1.43, Ru151 2.21", "C174": "C176 1.41, C173 1.43, C175 1.50, Ru151 2.20", "C176": "H186 1.08, H187 1.09, C174 1.41, Ru151 2.18"}, "bader_charges_e": {"O139": -1.57, "H142": 0.09, "Ru151": 0.85, "C170": -0.03, "C171": -0.09, "C173": -0.09, "C174": -0.06, "C176": -0.16}, "gap_eV": {"r²SCAN+rVV10": 2.27, "HSE06-D3(BJ)": 3.32}, "dipole_e_Å": 0.52}, {"state": "the path's end", "is": "a minimum", "energy_eV": -0.39, "lengths_Å": {"H142–C170": 1.09, "Ru151–O139": 2.24, "O139–H142": 2.95, "Ru151–C170": 3.22, "Ru151–C171": 2.33, "Ru151–C173": 2.18, "Ru151–C174": 2.21, "Ru151–C176": 2.2}, "bonded_neighbours_Å": {"O139": "Si88 1.59, Ru151 2.24", "H142": "C170 1.09", "Ru151": "9 C at 2.18 to 2.33, O139 2.24", "C170": "H178 1.08, H142 1.09, H177 1.10, C171 1.50", "C171": "C173 1.41, C170 1.50, C172 1.51, Ru151 2.33", "C173": "H182 1.09, C171 1.41, C174 1.43, Ru151 2.18", "C174": "C176 1.41, C173 1.43, C175 1.50, Ru151 2.21", "C176": "H186 1.08, H187 1.09, C174 1.41, Ru151 2.20"}, "bader_charges_e": {"O139": -1.53, "H142": -0.01, "Ru151": 0.95, "C170": 0.07, "C171": -0.06, "C173": -0.1, "C174": -0.07, "C176": -0.13}, "gap_eV": {"r²SCAN+rVV10": 3.34, "HSE06-D3(BJ)": 4.45}, "dipole_e_Å": 0.1}, {"state": "the surface after the step", "is": "a minimum", "lengths_Å": {"Ru151–O139": 1.95}, "bonded_neighbours_Å": {"O139": "Si88 1.60, Ru151 1.95", "Ru151": "O139 1.95, C158 2.07, C152 2.07, C156 2.11, C153 2.12, C155 2.17"}, "bader_charges_e": {"O139": -1.49, "Ru151": 0.82}, "gap_eV": {"r²SCAN+rVV10": 2.15, "HSE06-D3(BJ)": 3.49}, "band_edges_from_the_vacuum_eV": {"r²SCAN+rVV10": {"highest_filled": -4.59, "lowest_empty": -2.44}, "HSE06-D3(BJ)": {"highest_filled": -5.39, "lowest_empty": -1.9}}, "dipole_e_Å": -0.39}, {"state": "the leaving gas", "is": "a molecule of C₇H₁₂", "lengths_Å": {"H142–C170": 1.1}, "bonded_neighbours_Å": {"H142": "C170 1.10", "C170": "H178 1.09, H177 1.09, H142 1.10, C171 1.50", "C171": "C173 1.34, C170 1.50, C172 1.50", "C173": "H182 1.09, C171 1.34, C174 1.46", "C174": "C176 1.34, C173 1.46, C175 1.50", "C176": "H186 1.08, H187 1.08, C174 1.34"}, "bader_charges_e": {"H142": 0.0, "C170": 0.03, "C171": -0.01, "C173": -0.04, "C174": -0.01, "C176": -0.05}, "homo_lumo_gap_eV": {"r²SCAN+rVV10": 4.31, "HSE06-D3(BJ)": 5.11}}, {"state": "the settled product", "bonded_neighbours_Å": {"O139": "Si88 1.61, Ru151 2.02", "Ru151": "O139 2.02, C153 2.08, C152 2.08, C158 2.11, C155 2.14, C156 2.16"}, "bader_charges_e": {"O139": -1.48, "Ru151": 0.82}, "gap_eV": {"r²SCAN+rVV10": 2.23, "HSE06-D3(BJ)": 3.56}, "dipole_e_Å": -0.82}], "vibrations_at_its_top": {"method": "r²SCAN+rVV10, harmonic, with imaginary wavenumbers written as negative", "moving_atoms": "C14H23ORu", "zero_point_energy_less_the_reactants_eV": 0.03, "wavenumbers_per_cm": [3304, 3249, 3215, 3155, 3134, 3133, 3123, 3122, 3122, 3119, 3114, 3108, 3105, 3081, 3081, 3079, 3066, 3059, 3018, 3018, 3015, 3006, 2857, 1548, 1541, 1523, 1515, 1504, 1492, 1490, 1489, 1488, 1485, 1482, 1476, 1469, 1462, 1449, 1427, 1414, 1407, 1399, 1393, 1391, 1388, 1385, 1366, 1296, 1285, 1221, 1180, 1080, 1076, 1074, 1043, 1042, 1038, 1022, 1020, 1007, 1006, 998, 990, 980, 971, 953, 949, 932, 927, 883, 881, 873, 827, 823, 818, 767, 714, 607, 587, 578, 553, 529, 478, 450, 448, 439, 436, 414, 384, 361, 345, 337, 326, 320, 288, 280, 263, 261, 253, 243, 238, 230, 208, 197, 186, 167, 158, 141, 127, 84, 75, 63, 36, 33, 25, 23, -94]}, "positions_Å": {"saddle 2": "Si88 3.92 4.07 13.09; O139 4.36 4.97 14.31; H142 3.05 4.12 15.70; Ru151 4.00 5.92 17.09; C152 6.08 5.15 17.02; C153 5.92 5.95 18.16; C154 6.19 5.38 19.53; C155 5.34 7.26 18.12; C156 4.84 7.97 16.99; C157 4.12 9.27 17.21; C158 4.88 7.40 15.71; H159 6.28 4.10 17.20; H160 6.46 5.51 16.08; H161 6.22 4.30 19.51; H162 7.17 5.73 19.87; H163 5.45 5.71 20.27; H164 5.14 7.71 19.08; H165 3.26 9.36 16.54; H166 4.80 10.08 16.95; H167 3.81 9.41 18.24; H168 5.76 6.94 15.32; H169 4.24 7.84 14.96; C170 2.55 3.60 16.54; C171 3.09 4.01 17.88; C172 3.84 2.93 18.61; C173 2.64 5.11 18.63; C174 2.10 6.33 18.11; C175 1.81 7.43 19.09; C176 1.94 6.54 16.72; H177 2.74 2.54 16.37; H178 1.48 3.79 16.44; H179 4.67 2.56 18.00; H180 3.17 2.08 18.78; H181 4.22 3.26 19.57; H182 2.91 5.14 19.68; H183 1.80 8.40 18.59; H184 2.53 7.45 19.91; H185 0.82 7.28 19.51; H186 1.59 5.78 16.04; H187 1.70 7.55 16.41", "the surface after the step": "Si88 3.90 4.04 13.04; O139 4.33 4.90 14.32; Ru151 4.61 5.53 16.14; C152 6.57 5.99 16.68; C153 5.87 5.54 17.85; C154 6.31 4.29 18.56; C155 4.64 6.13 18.23; C156 3.87 7.03 17.43; C157 2.41 7.20 17.75; C158 4.43 7.60 16.24; H159 7.32 5.30 16.29; H160 6.84 7.02 16.51; H161 6.76 3.59 17.86; H162 7.08 4.54 19.30; H163 5.49 3.80 19.08; H164 4.10 5.62 19.02; H165 1.83 7.35 16.84; H166 2.28 8.10 18.37; H167 2.00 6.35 18.30; H168 5.38 8.11 16.24; H169 3.70 8.05 15.57"}, "notes_on_the_results": {"doubts": ["Another proposed path, which might be lower, came to nothing in DFT. The path has a hump, at which no saddle was found.", "At saddle 2 none of the step's own bonds is clearly forming or breaking: each is either well beyond a bond's length or little changed by the unstable mode, in which H142 moves most. So it's either a very loose saddle or that of another motion on the way, such as a group's turning. Values that rest on it are this path's, and a better path may lie lower."]}}, {"sort": "exchange of its dmpd with the face's N–H", "equation": "N–H* + Ru(dmpd)₂ → N–Ru(dmpd)* + Hdmpd", "reacting_bonds": {"where_the_path's_search_began": "at an NH bonded to two Si, with that group's own hydrogen", "bonds_to_form": ["H127–C170", "Ru151–N103"], "bonds_to_break": ["N103–H127"], "bonds_free_to_break_or_stay": ["Ru151–C170", "Ru151–C171", "Ru151–C173", "Ru151–C174", "Ru151–C176"]}, "outcome": "Two saddles were found on the path.", "doubts": ["Some of these results are doubtful; see the notes after them."], "values": [{"quantity": "barrier, from the bound molecule to the highest saddle", "eV": {"r²SCAN+rVV10": 2.31, "HSE06-D3(BJ)": 2.23, "optB88-vdW": 2.13, "rev-vdW-DF2": 2.27, "ωB97M-V": 2.39}, "agreement": "The slab's 5 methods with dispersion span 0.26 eV, or 11% of r²SCAN+rVV10's value."}, {"quantity": "energy of the highest saddle, from the reactants apart", "eV": {"r²SCAN+rVV10": 1.41, "HSE06-D3(BJ)": 1.27, "optB88-vdW": 1.1, "rev-vdW-DF2": 1.51, "ωB97M-V": 1.4}, "agreement": "The slab's 5 methods with dispersion agree on the sign, and span 0.41 eV, or 29% of r²SCAN+rVV10's value."}, {"quantity": "reaction energy with all the products on the surface, from the reactants apart", "eV": {"r²SCAN+rVV10": 0.31, "HSE06-D3(BJ)": 0.12, "optB88-vdW": 0.02, "rev-vdW-DF2": 0.49, "ωB97M-V": 0.11}, "agreement": "The slab's 5 methods with dispersion agree on the sign, and span 0.47 eV, or 152% of r²SCAN+rVV10's value."}, {"quantity": "reaction energy with the by-product in the gas, from the reactants apart", "eV": {"r²SCAN+rVV10": 0.92, "HSE06-D3(BJ)": 0.8, "optB88-vdW": 0.81, "rev-vdW-DF2": 1.04, "ωB97M-V": 0.77}, "agreement": "The slab's 5 methods with dispersion agree on the sign, and span 0.27 eV, or 29% of r²SCAN+rVV10's value."}, {"quantity": "desorption energy of the by-product, which includes the surface's relaxation afterwards, with no barrier searched for", "eV": {"r²SCAN+rVV10": 0.61, "HSE06-D3(BJ)": 0.67, "optB88-vdW": 0.79, "rev-vdW-DF2": 0.55, "ωB97M-V": 0.66}, "agreement": "The slab's 5 methods with dispersion agree on the sign, and span 0.24 eV, or 39% of r²SCAN+rVV10's value."}], "notes": ["Where two minima follow each other on the path, the saddle between them wasn't located. They can differ in conformation or in bonding."], "states": [{"state": "saddle 2", "is": "a saddle", "energy_eV": 1.41, "lengths_Å": {"H127–C170": 1.09, "Ru151–N103": 3.23, "N103–H127": 7.51, "Ru151–C170": 4.52, "Ru151–C171": 5.0, "Ru151–C173": 4.69, "Ru151–C174": 3.77, "Ru151–C176": 2.8}, "angles_deg": {"N103–H127–C170": 59, "Ru151–C170–H127": 113, "H127–N103–Ru151": 31, "C170–Ru151–N103": 129, "C171–Ru151–N103": 143, "C173–Ru151–N103": 146, "C174–Ru151–N103": 138, "C176–Ru151–N103": 122}, "imaginary_wavenumber_per_cm": 29, "bonded_neighbours_Å": {"N103": "Si93 1.65, Si67 1.67", "H127": "C170 1.09", "Ru151": "C152 2.08, C153 2.10, C158 2.10, C156 2.12, C155 2.12, O141 2.16", "C170": "H178 1.09, H127 1.09, H177 1.09, C171 1.49", "C171": "C173 1.35, C170 1.49, C172 1.50", "C173": "H182 1.09, C171 1.35, C174 1.46", "C174": "C176 1.35, C173 1.46, C175 1.50", "C176": "H186 1.08, H187 1.09, C174 1.35"}, "bader_charges_e": {"N103": -2.29, "H127": 0.0, "Ru151": 0.83, "C170": 0.01, "C171": -0.01, "C173": -0.03, "C174": -0.01, "C176": -0.11}, "gap_eV": {"r²SCAN+rVV10": 2.07, "HSE06-D3(BJ)": 3.26}, "dipole_e_Å": -0.17, "other_bonds_since_the_reactants": "O141–Ru151 formed"}, {"state": "the path's end", "is": "a minimum", "energy_eV": 0.31, "lengths_Å": {"H127–C170": 1.09, "Ru151–N103": 2.27, "N103–H127": 8.85, "Ru151–C170": 6.42, "Ru151–C171": 6.77, "Ru151–C173": 6.77, "Ru151–C174": 5.8, "Ru151–C176": 4.49}, "bonded_neighbours_Å": {"N103": "Si93 1.68, Si67 1.70, Ru151 2.27", "H127": "C170 1.09", "Ru151": "C152 2.07, C156 2.11, C158 2.12, C153 2.13, C155 2.16, O141 2.21, N103 2.27", "C170": "H178 1.09, H127 1.09, H177 1.10, C171 1.50", "C171": "C173 1.35, C172 1.49, C170 1.50", "C173": "H182 1.09, C171 1.35, C174 1.46", "C174": "C176 1.35, C173 1.46, C175 1.50", "C176": "H186 1.08, H187 1.08, C174 1.35"}, "bader_charges_e": {"N103": -2.23, "H127": -0.01, "Ru151": 0.86, "C170": 0.03, "C171": 0.01, "C173": -0.03, "C174": -0.01, "C176": -0.08}, "gap_eV": {"r²SCAN+rVV10": 2.36, "HSE06-D3(BJ)": 3.67}, "dipole_e_Å": -0.59, "other_bonds_since_the_reactants": "O141–Ru151 formed"}, {"state": "the surface after the step", "is": "a minimum", "lengths_Å": {"Ru151–N103": 2.27}, "bonded_neighbours_Å": {"N103": "Si93 1.68, Si67 1.70, Ru151 2.27", "Ru151": "C152 2.08, C156 2.11, C158 2.13, C153 2.13, C155 2.16, O141 2.22, N103 2.27"}, "bader_charges_e": {"N103": -2.23, "Ru151": 0.86}, "gap_eV": {"r²SCAN+rVV10": 2.41, "HSE06-D3(BJ)": 3.72}, "band_edges_from_the_vacuum_eV": {"r²SCAN+rVV10": {"highest_filled": -4.93, "lowest_empty": -2.53}, "HSE06-D3(BJ)": {"highest_filled": -5.74, "lowest_empty": -2.02}}, "dipole_e_Å": -0.6, "other_bonds_since_the_reactants": "O141–Ru151 formed"}], "notes_on_the_results": {"doubts": ["Intermediate 2 lies 0.73 eV above intermediate 1. No path up to it was converged, so a higher saddle may lie there."]}}], "rates": {"about": "Rates are by transition-state theory, from each named method's energies on r²SCAN+rVV10's structures, with a value for each temperature. The spread is the range of the methods' logarithms. rev-vdW-DF2 and optB88-vdW are close kin, so their agreement shows little. Gases are ideal, with their translation, rigid rotation, symmetry number and spin. Calculated vibrations are r²SCAN+rVV10's harmonic ones, of the whole molecule and of the surface's light atoms that it engages. A small imaginary one counts as real, and any under 50 cm⁻¹ is raised to that. Estimated vibrations come from a rule of ours, which turns a gas's rigid motions into soft vibrations and is fitted to calculated ones, so their prefactors are only typical ones. On 919 calculated states, most of them outside that fit, it misses the free energy's thermal part by 12% on average (about 13-fold in a rate at 280 °C), and by far more with bulky ligands, so it's shifted to match a like calculated state where there is one. Every site is taken to cover 0.2 nm², to match the calculated one, to ignore its neighbours and to trap each molecule that strikes it while it's empty. Desorption follows from that by detailed balance. “At once” marks a constant over kT/h, about 10¹³ s⁻¹, where this theory fails and no spread is given. A reaction's rate is how fast an unreacted site is converted for good, if that were its only reaction. A product can fall back until its by-product leaves, or until a further step uses it up, which is assumed to take a second. Only the time that a site spends unreacted is counted, so a rate can exceed that step's. The rate includes the wait for a molecule, so it can't exceed the collisions, and methods that all reach that limit may still differ on the barrier. Tunnelling, other conformers and a weakly bound molecule's free gliding are left out, so the spread isn't the whole error. These are single steps on an ideal face, and not rates of growth.", "celsius": [150, 250, 350, 450], "gas_pressure_Pa": 10, "log10_collisions_with_a_site_per_second": [4.2, 4.1, 4.1, 4.1], "the_whole_molecule": {"vibrations": "calculated", "entropy_of_adsorption_J_per_mol_K_at_250_C_and_1_bar": -188, "desorption": {"log10_prefactor_per_second_at_250_C": 17.7, "arrhenius_activation_energy_eV_at_250_C": {"r²SCAN+rVV10": 0.77, "rev-vdW-DF2": 0.64, "optB88-vdW": 0.9, "HSE06-D3(BJ)": 0.83, "ωB97M-V": 0.87}, "log10_rate_constant_per_second": {"r²SCAN+rVV10": [8.5, 10.3, 11.4, 12.3], "rev-vdW-DF2": [10.1, 11.6, 12.5, "at once"], "optB88-vdW": [7.0, 9.1, 10.4, 11.4], "HSE06-D3(BJ)": [7.8, 9.7, 11.0, 11.9], "ωB97M-V": [7.4, 9.4, 10.7, 11.6], "spread": [3.1, 2.5, 2.1, null]}}, "log10_share_of_sites_taken_if_it_did_not_react": {"r²SCAN+rVV10": [-4.3, -6.1, -7.3, -8.2], "rev-vdW-DF2": [-5.9, -7.4, -8.4, -9.2], "optB88-vdW": [-2.8, -4.9, -6.3, -7.3], "HSE06-D3(BJ)": [-3.7, -5.6, -6.9, -7.8], "ωB97M-V": [-3.2, -5.2, -6.6, -7.6], "spread": [3.1, 2.5, 2.1, 1.9]}}, "reactions": [{"equation": "O–H* + Ru(dmpd)₂ → O–Ru(dmpd)* + Hdmpd", "vibrations": "calculated", "over_its_transition_state_from_the_bound_molecule": {"log10_prefactor_per_second_at_250_C": 12.9, "arrhenius_activation_energy_eV_at_250_C": {"r²SCAN+rVV10": 1.04, "rev-vdW-DF2": 0.98, "optB88-vdW": 0.9, "HSE06-D3(BJ)": 1.15, "ωB97M-V": 1.16}, "log10_rate_constant_per_second": {"r²SCAN+rVV10": [0.5, 2.9, 4.5, 5.6], "rev-vdW-DF2": [1.2, 3.4, 4.9, 6.0], "optB88-vdW": [2.1, 4.2, 5.6, 6.6], "HSE06-D3(BJ)": [-0.9, 1.8, 3.5, 4.8], "ωB97M-V": [-1.0, 1.7, 3.5, 4.8], "spread": [3.1, 2.5, 2.1, 1.8]}}, "log10_reverse_rate_constant_per_second": {"r²SCAN+rVV10": [6.9, 8.1, 8.8, 9.4], "rev-vdW-DF2": [8.1, 9.0, 9.7, 10.1], "optB88-vdW": [7.7, 8.7, 9.3, 9.8], "HSE06-D3(BJ)": [7.5, 8.5, 9.2, 9.7], "ωB97M-V": [6.6, 7.8, 8.6, 9.2], "spread": [1.5, 1.2, 1.1, 0.9]}, "desorption_of_its_by_product": {"log10_prefactor_per_second_at_250_C": 20.4, "arrhenius_activation_energy_eV_at_250_C": {"r²SCAN+rVV10": 1.26, "rev-vdW-DF2": 1.08, "optB88-vdW": 1.22, "HSE06-D3(BJ)": 0.98, "ωB97M-V": 1.18}, "log10_rate_constant_per_second": {"r²SCAN+rVV10": [5.3, 8.2, 10.1, 11.5], "rev-vdW-DF2": [7.4, 9.9, 11.6, 12.8], "optB88-vdW": [5.8, 8.6, 10.5, 11.8], "HSE06-D3(BJ)": [8.7, 10.9, 12.4, "at once"], "ωB97M-V": [6.3, 9.0, 10.9, 12.1], "spread": [3.4, 2.7, 2.3, null]}}, "log10_chance_that_a_colliding_molecule_reacts_before_it_leaves": {"r²SCAN+rVV10": [-9.6, -7.6, -7.0, -6.7], "rev-vdW-DF2": [-9.7, -8.2, -7.6, -7.2], "optB88-vdW": [-6.7, -5.2, -4.9, -4.8], "HSE06-D3(BJ)": [-8.7, -8.0, -7.5, -7.1], "ωB97M-V": [-8.7, -7.7, -7.2, -6.9], "spread": [3.0, 3.0, 2.7, 2.4]}, "log10_rate_per_site_per_second_if_it_were_the_only_reaction": {"r²SCAN+rVV10": [-5.4, -3.5, -2.9, -2.6], "rev-vdW-DF2": [-5.5, -4.1, -3.5, -3.1], "optB88-vdW": [-2.5, -1.1, -0.8, -0.8], "HSE06-D3(BJ)": [-4.5, -3.8, -3.4, -3.0], "ωB97M-V": [-4.6, -3.6, -3.1, -2.8], "spread": [3.0, 3.0, 2.7, 2.3]}}, {"equation": "N–H* + Ru(dmpd)₂ → N–Ru(dmpd)* + Hdmpd", "vibrations": "calculated and estimated", "over_its_transition_state_from_the_bound_molecule": {"log10_prefactor_per_second_at_250_C": 12.9, "log10_rate_constant_per_second": {"r²SCAN+rVV10": [-14.7, -9.4, -5.9, -3.3], "rev-vdW-DF2": [-14.3, -9.1, -5.6, -3.0], "optB88-vdW": [-12.5, -7.7, -4.4, -2.0], "HSE06-D3(BJ)": [-13.7, -8.6, -5.2, -2.7], "ωB97M-V": [-15.7, -10.2, -6.5, -3.8], "spread": [3.2, 2.5, 2.1, 1.8]}}, "log10_rate_per_site_per_second_if_it_were_the_only_reaction": {"r²SCAN+rVV10": [-19.0, -15.6, -13.2, -11.5], "rev-vdW-DF2": [-20.2, -16.5, -14.0, -12.2], "optB88-vdW": [-15.3, -12.6, -10.7, -9.3], "HSE06-D3(BJ)": [-17.4, -14.3, -12.1, -10.5], "ωB97M-V": [-18.8, -15.4, -13.1, -11.4], "spread": [4.9, 3.9, 3.3, 2.9]}}]}, "notes_on_the_results": {"doubts": ["The crystal's own narrow channels run straight through the slab, to its held back. Its lowest empty level lies at its back."]}, "run_times": ["placing of the adsorbate's starts, by geometry alone: 12 s on 4 vCPUs (Intel Xeon).", "relaxations with a learned potential, and not DFT, 2 runs (187 atoms): 1 to 66 s each on one shared H100.", "anneals by molecular dynamics, and relaxations with a learned potential, and not DFT, 4 runs (168 to 187 atoms): 25 to 83 s each on one shared H100.", "search for poses with the learned potential PET-MAD-S 1.6.0 and D3 (187 atoms): 1,920 s on 16 vCPUs (Intel Xeon).", "r²SCAN+rVV10 relaxation, with the learned potential PET-MAD choosing the steps, 16 runs (150 to 187 atoms): 41 to 304 s each on 16 vCPUs (AMD EPYC, Intel Xeon).", "r²SCAN+rVV10 single point, with a search for lower electronic states, 27 runs (150 to 187 atoms): 46 to 650 s each on 16 vCPUs (AMD EPYC, Intel Xeon).", "r²SCAN+rVV10 relaxation of a molecule in the DFT code, with the learned potential PET-MAD choosing the steps (37 atoms): 74 s on 16 vCPUs (AMD EPYC).", "r²SCAN+rVV10 single point of a molecule in the DFT code, with a search for lower electronic states (37 atoms): 79 s on 16 vCPUs (AMD EPYC).", "search for the step's paths with the learned potential PET-MAD and D3(BJ), 2 runs (187 atoms): 6,545 to 17,132 s each on 32 vCPUs (AMD EPYC).", "first guesses at the step's saddles with the learned potential PET-MAD and D3(BJ), 2 runs (187 atoms): 598 to 766 s each on 16 vCPUs (Intel Xeon).", "searches for saddles and their ends with a learned potential, and not DFT, 6 runs (187 atoms): 29 to 981 s each on one shared H100.", "turning groups about their bonds, with no energies, 2 runs: 3 s each on 4 vCPUs (AMD EPYC).", "checks of the proposed structures with the learned potential PET-MAD and D3(BJ), 2 runs (187 atoms): 402 to 475 s each on 8 vCPUs (AMD EPYC).", "r²SCAN+rVV10 search for saddles and their ends in the DFT code, with the learned potential PET-MAD choosing the steps, 3 runs (187 atoms): 972 to 3,300 s each on 32 vCPUs (AMD EPYC).", "r²SCAN+rVV10 relaxation of a molecule in the DFT code, with the learned potential PET-MAD choosing the steps, 3 runs (19 atoms): 89 to 106 s each on 8 vCPUs (Intel Xeon).", "r²SCAN+rVV10 single point of a molecule in the DFT code, with a search for lower electronic states, 3 runs (19 atoms): 150 to 225 s each on 8 vCPUs (Intel Xeon).", "rev-vdW-DF2 single point, with a search for lower electronic states, 4 runs (150 to 187 atoms): 41 to 132 s each on 16 vCPUs (AMD EPYC, Intel Xeon).", "optB88-vdW single point, with a search for lower electronic states, 4 runs (150 to 187 atoms): 40 to 141 s each on 16 vCPUs (AMD EPYC, Intel Xeon).", "HSE06-D3(BJ) single point, with a search for lower electronic states, 3 runs (168 to 187 atoms): 369 to 738 s each on 16 vCPUs (AMD EPYC, Intel Xeon).", "a run of the DFT code that needed more memory, 4 runs (168 atoms): 511 to 5,203 s each on 16 vCPUs (AMD EPYC, Intel Xeon).", "ωB97M-V single point, with a search for lower electronic states (168 atoms): 2,016 s on 32 vCPUs (Intel Xeon).", "rev-vdW-DF2 single point of a molecule in the DFT code, with a search for lower electronic states (37 atoms): 30 s on 16 vCPUs (AMD EPYC).", "optB88-vdW single point of a molecule in the DFT code, with a search for lower electronic states (37 atoms): 22 s on 16 vCPUs (AMD EPYC).", "HSE06-D3(BJ) single point of a molecule in the DFT code, with a search for lower electronic states (37 atoms): 9 s on one H200.", "ωB97M-V single point of a molecule in the DFT code, with a search for lower electronic states (37 atoms): 17 s on one H200.", "rev-vdW-DF2 single point of a molecule in the DFT code, with a search for lower electronic states, 3 runs (19 atoms): 80 to 94 s each on 8 vCPUs (Intel Xeon).", "optB88-vdW single point of a molecule in the DFT code, with a search for lower electronic states, 3 runs (19 atoms): 76 to 93 s each on 8 vCPUs (Intel Xeon).", "HSE06-D3(BJ) single point of a molecule in the DFT code, with a search for lower electronic states (19 atoms): 25 s on 16 vCPUs (AMD EPYC).", "ωB97M-V single point of a molecule in the DFT code, with a search for lower electronic states (19 atoms): 189 s on 16 vCPUs (Intel Xeon).", "HSE06-D3(BJ) single point, with a search for lower electronic states (150 atoms): 17 s on one H200.", "ωB97M-V single point, with a search for lower electronic states (150 atoms): 26 s on one H200.", "rev-vdW-DF2 single points on 5 structures in the DFT code, with a search for lower electronic states, 3 runs (187 atoms): 290 to 759 s each on 16 vCPUs (AMD EPYC, Intel Xeon).", "optB88-vdW single points on 5 structures in the DFT code, with a search for lower electronic states, 3 runs (187 atoms): 280 to 1,110 s each on 16 vCPUs (AMD EPYC, Intel Xeon).", "HSE06-D3(BJ) single points on 5 structures in the DFT code, with a search for lower electronic states, 3 runs (187 atoms): 1,387 to 5,317 s each on 16 vCPUs (AMD EPYC, Intel Xeon).", "ωB97M-V single points on 5 structures in the DFT code, with a search for lower electronic states, 3 runs (187 atoms): 2,394 to 7,734 s each on 32 vCPUs (AMD EPYC, Intel Xeon).", "HSE06-D3(BJ) single point of a molecule in the DFT code, with a search for lower electronic states, 2 runs (19 atoms): 75 to 134 s each on 8 vCPUs (Intel Xeon).", "ωB97M-V single point of a molecule in the DFT code, with a search for lower electronic states, 2 runs (19 atoms): 343 to 468 s each on 8 vCPUs (Intel Xeon).", "ωB97M-V single point, with a search for lower electronic states, 2 runs (168 to 187 atoms): 2,184 to 3,590 s each on 16 vCPUs (Intel Xeon).", "r²SCAN+rVV10 force constants by finite differences in the DFT code, 22 runs (37 to 187 atoms): 234 to 1,918 s each on 16 vCPUs (AMD EPYC, Intel Xeon).", "r²SCAN+rVV10 force constants by finite differences in the DFT code (19 atoms): 1,163 s on 8 vCPUs (Intel Xeon)."]}